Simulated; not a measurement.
{"formula": "CaRhAuSi2", "space_group": "I-4m2", "property": "Mössbauer parameters", "of": {"nucleus": "197Au"}, "method": {"name": "r²SCAN", "program": "dft", "known_error": "Those of linear gold(I) were 11 to 38% too small, and those of square-planar gold(III) up to 1.9 mm/s off, most of all where the measured one is near zero."}, "notes": ["Spin–orbit coupling is left out, which can move the gradients at and beside Au. In our tests it moved some heavy elements' by next to nothing, and Bi's in Bi₂Se₃ by over half.", "The line was fitted to shifts from −1.47 to +2.45 mm/s, so one outside that range may be further off."], "values": {"sites": {"Au": {"isomer_shift_mm_per_s": null, "quadrupole_splitting_mm_per_s": 0.35, "Vzz_1e21_V_per_m2": 3.33, "asymmetry": 0, "Vzz_axis": "along c"}}}, "structure": {"cell": {"a": 4.189, "c": 10.011}, "sites": [["Ca", "2a", 0, 0, 0], ["Rh", "2c", 0, 0.5, 0.25], ["Au", "2d", 0, 0.5, 0.75], ["Si", "4e", 0, 0, 0.3806]], "relaxed_in": "r²SCAN", "starting_structure": "a calculated one from the Open Quantum Materials Database"}, "ground_state": {"method": "r²SCAN", "program": "dft", "energy_above_hull_meV_per_atom": 100, "magnetic_order": "none"}, "notes_on_the_results": {"notes": ["The parameters are for atoms at rest. Velocities are for the γ ray of 77.3 keV. The splitting has the sign of eQVzz, for the ground level's tabulated quadrupole moment Q of +547 mb (Stone, IAEA, INDC(NDS)-0833, 2021).", "At Au the isomer shift comes out as +2.89 mm/s.", "By Löwdin's projections in the DFT code, Au's d orbitals hold 9.52 electrons, and dxy + dx²−y² − (dxz + dyz)/2 − dz² is −0.01, with z along the axis of Vzz. These counts move charge from anions to cations, so they compare only between sites with like neighbours, and to about 0.03 electron. A positive imbalance makes Vzz more positive, but uneven p orbitals, which aren't counted, often outweigh it.", "The isomer shift is against a source in Pt, from the density at the nucleus by a straight line that is fitted to the measured shifts of 12 sites. It misses those by nearly a fifth of their range, so the shift isn't given as a value."]}, "run_times": {"this_property": ["r²SCAN single point with electric field gradients (5 atoms, 4,608 k-points): 72 s on 4 vCPUs (Intel Xeon).", "r²SCAN single point with electric field gradients on a coarser k-mesh as a check (5 atoms, 2,025 k-points): 20 s on 4 vCPUs (Intel Xeon).", "r²SCAN single point (5 atoms, 972 k-points): 12 s on 4 vCPUs (AMD EPYC).", "Together these used 6.9 vCPU-minutes."]}}